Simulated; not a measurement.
{"formula": "RhIr5Al6", "space_group": "Cmmm", "property": "orbital make-up of the electronic states", "method": {"name": "r²SCAN, with Löwdin's projections of the states", "program": "our DFT code", "known_error": "In our tests on 61 crystals, our DFT code and VASP agreed within 0.05 eV on a centre and 1 point on a share nine times in ten, but another choice of orbitals often changes a share by 10 to 60% of itself, and typically moves a centre by 0.1 eV, or by 0.3 for an early metal's d and 0.7 for a metal's p."}, "notes": ["Our DFT code projects the states on free atoms' orbitals, made orthogonal by Löwdin's method, and our own script averages over energy, so counts and shares are approximate.", "A shell's centre is the mean energy of the middle 80% of its filled states, over all its element's atoms, and its marks are the means around their 10% and 90% points. Its count includes its share of the bonds, so a formally empty shell has one too.", "Energies are from the Fermi level, and states are counted down to −12 eV, or −17 for Al 3p. A shell may have gaps between its marks, so its centre is a mean and needn't be a level. Weight in a distant band can pull a mark far out, and the centre too.", "Densities of states are of both spins, and are converged to about 5%, except beside narrow peaks and in dips. Those at the Fermi level are averaged over about 0.1 eV, so beside a steep edge they take in its tail.", "The rest of the states lies in shells that aren't named, such as most elements' outer s, or in no orbital, as between the atoms. Most metals' empty p shells aren't projected on, so their neighbours' counts and shares take in part of that weight.", "These states are calculated without spin–orbit coupling, which would split Ir 5d."], "structure": {"cell": {"a": 4.23, "b": 12.687, "c": 5.983}, "sites": [["Rh", "2a", 0, 0, 0], ["Ir", "2d", 0, 0, 0.5], ["Ir", "4i", 0, 0.3334, 0], ["Ir", "4j", 0, 0.3332, 0.5], ["Al", "4l", 0, 0.5, 0.2483], ["Al", "8n", 0, 0.166, 0.249]], "relaxed_in": "r²SCAN", "starting_structure": "a calculated one from the Alexandria database"}, "values": {"filled_shells": {"Rh 4d": {"electrons_per_atom": 8.5, "centre_eV": -3.83, "lower_mark_eV": -6.4, "upper_mark_eV": -2.1}, "Ir 5d": {"electrons_per_atom": 8.2, "centre_eV": -4.16, "lower_mark_eV": -6.9, "upper_mark_eV": -2.2}, "Al 3p": {"electrons_per_atom": 2.1, "centre_eV": -5.62, "lower_mark_eV": -9.4, "upper_mark_eV": -2.3}}, "states_at_the_fermi_level_per_eV_per_atom": 0.23, "mean_states_per_eV_per_atom_in_ranges_from_the_fermi_level": {"−1.5 to 0 eV": 0.14, "−0.3 to 0 eV": 0.16, "0 to 0.3 eV": 0.36, "0 to 1.5 eV": 0.43}, "shares_at_the_fermi_level_percent": {"Ir 5d": 55, "Al 3p": 18, "Rh 4d": 18, "the rest": 9}, "states_at_the_fermi_level_per_eV_per_atom_of_its_element": {"Rh 4d": 0.49, "Ir 5d": 0.3, "Al 3p": 0.082}}, "ground_state": {"method": "r²SCAN", "program": "our DFT code", "energy_above_hull_meV_per_atom": 0, "magnetic_order": "none"}, "notes_on_the_results": {"notes": ["Within 1.5 eV of the Fermi level the density of states, per eV and atom and averaged over about 0.1 eV, is highest (0.69) at +0.35 eV. It stays above half of that from +0.12 to +1.13 eV. Within 1.5 eV of the Fermi level it is lowest (0.093) at −0.35 eV."]}, "run_times": {"this_property": ["Our DFT code, r²SCAN single point with density of states (12 atoms, 486 k-points, 2,816-point k-mesh for the density of states): 31 s on 16 vCPUs (AMD EPYC)."]}}